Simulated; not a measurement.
{"formula": "Rb2Ag(CO3)2", "space_group": "C2/m", "property": "band gap", "method": {"name": "HSE06, without phonons or spin–orbit coupling", "program": "dft", "known_error": "We have no test on such magnets, and in our tests on 44 magnetic insulators of 3d metals HSE06 missed the measured gap by 0.7 eV on average."}, "notes": ["Whether the gap is direct is judged in the zone of the magnetic cell, which is twice as large as the crystal's primitive cell and folds its bands.", "The remaining notes are on the crystal's structure and ground state.", "r²SCAN can choose the wrong magnetic order, or give one to a crystal that really has none."], "structure": {"cell": {"a": 11.507, "b": 5.131, "c": 6.556, "beta": 114.81}, "sites": [["Rb", "4i", 0.1888, 0, 0.6918], ["Ag", "2a", 0, 0, 0], ["C", "4i", 0.4928, 0, 0.2204], ["O", "4i", 0.3733, 0, 0.1442], ["O", "8j", 0.0606, 0.2857, 0.2648]], "relaxed_in": "r²SCAN", "starting_structure": "a calculated one from the Alexandria database"}, "values": {"band_gap_eV": 1.82, "gap_type": "direct", "least_direct_gap_eV": 1.82, "sizes_of_the_largest_moments_within_atomic_spheres_μB": {"Ag": 0.43}}, "ground_state": {"method": "r²SCAN", "program": "dft", "energy_above_hull_meV_per_atom": 0, "band_gap_eV": 0.46, "magnetic_order": "antiferromagnetic"}, "run_times": {"this_property": ["HSE06 single point with band energies (22 atoms, 24 k-points, bands at 9 k-points, spin-polarised): 38 s on 16 vCPUs (AMD EPYC)."]}}